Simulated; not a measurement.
{"formula": "RuIrF6", "space_group": "P312", "property": "phonon spectrum", "method": {"name": "harmonic phonons by finite displacements in r²SCAN", "program": "The DFT code for the forces and phonopy 4.13 for the dynamical matrices, with our own scripts for the force constants, their interpolation and the sums", "known_error": "In our tests of r²SCAN on magnetic insulators, mostly with a U, the highest optical frequency at Γ, without any longitudinal shift, was typically 1% from the measured one and at worst 35% (17 crystals), and the entropy, which lacks the spins' part, up to 22% too low (4). Those tests had phonopy's usual interpolation, and not this one, which hasn't been tested against measurement. It's least sure for the softest sound waves, which it can make too stiff or too soft, and so for the displacements, above all in layers, chains or molecules."}, "notes": ["The force constants are from frozen waves at 4 distinct wavevectors, on a superlattice that is at least 9 Å across.", "The LO–TO splitting is from Born charges and ε∞ found by perturbation theory with PBEsol+U, on the crystal as relaxed in PBEsol+U, with a U of 3.5 eV on Ru, so the longitudinal modes and the highest frequency are less sure than the rest.", "The optical frequencies at Γ are without the shift of the longitudinal modes.", "On a superlattice under 10 Å across the displacements may be off by 5% or more, since it has few of the long waves on which they rest.", "The sums over the modes are given whether or not the crystal survives to each temperature, and leave out anharmonicity, thermal expansion and the spins' part.", "An instability between the calculated wavevectors could be missed, as could a weak one to a uniform strain.", "The Debye temperature is that of a Debye spectrum with the same mean frequency, and can lie far from the usual one, which rests on the sound waves.", "The values leave out spin–orbit coupling.", "The remaining notes are on the crystal's structure and ground state.", "With spin–orbit coupling a gap in r²SCAN is usually too narrow, so it needn't be nearer the real one than the gap without.", "The magnetic orders were compared without spin–orbit coupling, which is strong on Ru, and can change which is lowest.", "r²SCAN can choose the wrong magnetic order, or give one to a crystal that really has none."], "caution": "The crystal's structure or ground state is in some doubt; see the notes after the results.", "structure": {"cell": {"a": 4.882, "c": 4.582}, "sites": [["Ru", "1a", 0, 0, 0], ["Ir", "1d", "1/3", "2/3", 0.5], ["F", "6l", 0.3395, 0.0098, 0.2532]], "relaxed_in": "r²SCAN", "starting_structure": "a calculated one from the Alexandria database"}, "values": {"has_imaginary_modes": false, "highest_frequency_cm-1": 590, "optical_frequencies_at_gamma_cm-1": [157, 157, 190, 202, 202, 204, 219, 219, 244, 372, 372, 381, 414, 414, 443, 513, 520, 520, 546, 557, 557], "highest_longitudinal_frequency_at_gamma_cm-1": 590, "frequencies_at_zone_boundary_cm-1": {"M": [70, 88, 90, 121, 143, 151, 176, 193, 205, 225, 243, 257, 368, 384, 391, 407, 431, 459, 507, 517, 535, 548, 555, 566], "A": [84, 84, 125, 125, 127, 150, 197, 197, 212, 212, 247, 254, 398, 398, 398, 408, 425, 425, 511, 511, 540, 540, 557, 566], "L": [98, 100, 119, 120, 146, 151, 166, 167, 183, 203, 268, 269, 362, 379, 417, 418, 430, 437, 506, 511, 530, 544, 561, 561]}, "dispersion_cm-1": {"(ζ, 0, 0)": {"ζ = 0": [0, 0, 0, 157, 157, 190, 202, 202, 204, 219, 223, 244, 372, 376, 381, 413, 414, 443, 513, 520, 540, 546, 557, 590], "ζ = 1/8*": [21, 29, 43, 152, 155, 182, 197, 201, 208, 222, 224, 246, 372, 376, 382, 417, 418, 441, 513, 520, 540, 547, 554, 587], "ζ = 1/4*": [40, 54, 82, 135, 149, 169, 193, 196, 208, 223, 233, 249, 370, 378, 386, 419, 423, 444, 510, 522, 538, 549, 550, 579], "ζ = 3/8*": [59, 72, 111, 112, 144, 156, 182, 195, 206, 225, 240, 254, 369, 381, 389, 412, 429, 454, 507, 520, 536, 548, 553, 570], "ζ = 1/2": [70, 88, 90, 121, 143, 151, 176, 193, 205, 225, 243, 257, 368, 384, 391, 407, 431, 459, 507, 517, 535, 548, 555, 566]}, "(ζ, ζ, 0)": {"ζ = 0": [0, 0, 0, 157, 157, 190, 202, 202, 204, 219, 223, 244, 372, 376, 381, 413, 414, 443, 513, 520, 540, 546, 557, 590], "ζ = 1/6*": [49, 60, 91, 133, 141, 169, 186, 195, 210, 223, 236, 250, 374, 376, 387, 418, 421, 449, 510, 521, 538, 544, 554, 576], "ζ = 1/4*": [70, 80, 112, 119, 133, 160, 167, 192, 214, 223, 244, 254, 376, 381, 391, 408, 416, 467, 509, 520, 536, 537, 557, 567], "ζ = 1/3*": [73, 94, 104, 127, 133, 152, 161, 189, 218, 222, 247, 255, 379, 385, 393, 404, 409, 476, 509, 521, 530, 538, 555, 566], "ζ = 1/2": [70, 88, 90, 121, 143, 151, 176, 193, 205, 225, 243, 257, 368, 384, 391, 407, 431, 459, 507, 517, 535, 548, 555, 566]}, "(0, 0, ζ)": {"ζ = 0": [0, 0, 0, 157, 157, 191, 202, 202, 204, 219, 219, 244, 372, 372, 382, 413, 413, 443, 520, 520, 546, 557, 557, 577], "ζ = 1/8*": [24, 29, 41, 148, 158, 188, 194, 208, 210, 214, 222, 247, 369, 381, 383, 414, 417, 439, 514, 523, 547, 550, 558, 576], "ζ = 1/4*": [44, 61, 78, 132, 154, 178, 192, 206, 214, 220, 220, 254, 376, 386, 393, 416, 423, 429, 509, 524, 541, 550, 554, 574], "ζ = 3/8*": [63, 89, 109, 115, 143, 163, 193, 201, 213, 216, 236, 256, 387, 392, 401, 416, 420, 427, 507, 519, 536, 547, 554, 569], "ζ = 1/2": [84, 84, 125, 125, 127, 150, 197, 197, 212, 212, 247, 254, 398, 398, 398, 408, 425, 425, 511, 511, 540, 540, 557, 566]}}, "density_of_states": {"bin_width_cm-1": 40, "percent_of_modes": [0, 4, 8, 11, 11, 7, 7, 0, 0, 10, 12, 3, 7, 14, 4]}, "mean_frequency_cm-1": 318, "mean_frequency_by_element_cm-1": {"Ru": 248, "Ir": 182, "F": 353}, "debye_temperature_of_the_mean_frequency_K": 611, "widest_gap_cm-1": 82, "branch_groups": [{"branches": 12, "range_cm-1": [0, 272], "kinetic_energy_percent": {"F": 62, "Ir": 21, "Ru": 18}}, {"branches": 6, "range_cm-1": [354, 476], "kinetic_energy_percent": {"F": 87}}, {"branches": 6, "range_cm-1": [502, 590], "kinetic_energy_percent": {"F": 90}}], "zero_point_energy_meV_per_atom": 59.2, "vibrational_free_energy_meV_per_atom": {"50 K": 59, "100 K": 57, "200 K": 47, "298 K": 29, "600 K": -65, "1000 K": -245}, "vibrational_entropy_J_per_K_mol_atoms": {"50 K": 1.5, "100 K": 5.6, "200 K": 14.2, "298 K": 21.5, "600 K": 36.9, "1000 K": 49.1}, "isochoric_heat_capacity_J_per_K_mol_atoms": {"50 K": 3.4, "100 K": 8.8, "200 K": 16.2, "298 K": 20.0, "600 K": 23.5, "1000 K": 24.4}, "isochoric_specific_heat_at_298_K_J_per_g_K": 0.393, "mean_on_site_force_constant_N_per_m": {"Ru": 499, "Ir": 596, "F": 167}, "rms_displacement_along_one_axis_at_298_K_Å": {"Ru": 0.066, "Ir": 0.064, "F": 0.099}, "rms_displacement_along_one_axis_at_0_K_Å": {"Ru": 0.032, "Ir": 0.027, "F": 0.059}, "rms_displacement_by_axis_at_298_K_Å": {"Ru": {"c": 0.065, "perpendicular to c": 0.066}, "Ir": {"c": 0.063, "perpendicular to c": 0.065}, "F": {"c": 0.108, "perpendicular to c": 0.095}}}, "ground_state": {"method": "r²SCAN", "program": "dft", "energy_above_hull_meV_per_atom": 34, "magnetic_order": "antiferromagnetic"}, "notes_on_the_results": {"notes": ["For the interpolation, each force constant, apart from the dipoles' part, which is summed by Ewald's method, is shared among its pair's periodic images, with weights that fall as the seventh power of their distance, and the shares are then adjusted to meet Born and Huang's conditions of rotational invariance and zero stress. That leaves the modes at the superlattice's own wavevectors as they were calculated.", "The zone's boundary is listed only where a wave doubles the cell. The softest mode there has 49% of its kinetic energy on Ir, 32% on F and 18% on Ru, and moves the atoms mostly perpendicular to c. F moves furthest.", "The forces are those of its calculated antiferromagnetic order at 0 K.", "The dispersion's lines are in the reciprocal axes of the conventional cell, and run from Γ up to the wave that doubles the primitive cell. A point with * is interpolated, which is least sure for the lowest branches, and can make a real mode imaginary, or an imaginary one real. At ζ = 0 the longitudinal modes have their shift for that direction. On a superlattice under 10 Å across, a low mode with * can be off by half or more, as one was in our test of HfVGe.", "The remaining notes are on the crystal's structure and ground state.", "Without a U, the gap in r²SCAN of a compound with moments on an open d shell can be several times too narrow."]}, "run_times": {"this_property": ["r²SCAN single point, 40 runs (spin-polarised): from 25 s (16 atoms, 324 k-points) to 5.7 min (32 atoms, 162 k-points) on 16 vCPUs, summing to 98 min.", "PBEsol+U single point, 5 runs (16 atoms, spin-polarised): from 9 s (32 k-points, light settings) to 46 s (256 k-points) on 4 vCPUs (Intel Xeon), summing to 1.8 min.", "PBEsol+U search for the lowest filling of the orbitals, 2 runs (16 atoms, 18 k-points, spin-polarised, light settings): 8 to 53 s each on 4 vCPUs (Intel Xeon).", "PBEsol+U relaxation (16 atoms, 75 k-points, spin-polarised, 5 steps): 54 s on 4 vCPUs (Intel Xeon).", "PBEsol+U single point with band energies, 2 runs (16 atoms, 256 k-points, spin-polarised): 12 s (bands at 26 k-points) and 15 s (bands at 55 k-points) on 16 vCPUs (Intel Xeon).", "PBEsol+U single point with band energies (16 atoms, 256 k-points, bands at 7 k-points, spin-polarised): 53 s on 4 vCPUs (Intel Xeon).", "PBEsol+U DFPT permittivity and Born charges with their ground state (16 atoms, 150 k-points, further k-points of its own for the field's response, spin-polarised): 88 s on 16 vCPUs (Intel Xeon).", "phonopy, phonon spectrum and thermal properties from given force constants (8 atoms): 3 s on 4 vCPUs (AMD EPYC).", "phonopy, phonon spectrum and thermal properties from given force constants (8 atoms): 15 s on 1 vCPU (Intel Xeon).", "phonopy, phonon density of states from given force constants (8 atoms): 7 s on 1 vCPU (Intel Xeon).", "phonopy, phonon dispersion from given force constants (8 atoms): 1 s on 1 vCPU (Intel Xeon).", "Together these used 27 vCPU-hours."]}}